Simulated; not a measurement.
{"formula": "RuCu2Zn8", "space_group": "C2/m", "property": "relaxed structure and formation energy", "method": {"name": "r²SCAN", "program": "dft", "known_error": "On alloys and other crystals with few anions or none in our tests, it missed measured formation enthalpies by 0.05 eV per atom and volumes by 1.5% on average. Its competing phases and elements may have used any of our builds. Put on one zero, their energies agreed within 0.13 meV per atom in nine of ten, but about one magnetic run in fifty ended in another state."}, "notes": ["DFT took every step of the relaxation. No distortion of lower symmetry was looked for, except any that an order of spins or orbitals brings, so the crystal may be unstable against one.", "The hull is built from a list of measured and predicted phases of these elements, in the same method. Most of those were relaxed by a learned potential and then loosely by DFT, which in a few left the potential's cell as it was.", "In our tests the cohesive energies of 22 transition metals missed by 0.4 eV per atom on average, and a compound carries its elements' errors in proportion.", "The states at the Fermi level are averaged over about 0.1 eV.", "A label such as Zn1 counts that element's sites, in the structure's order.", "The formation energy is relative to hcp Ru, fcc Cu and hcp Zn.", "Our list of phases has no other structure of this formula, so none was compared.", "The calculation leaves out spin–orbit coupling, which is strong on Ru, and can change or remove the moments, and with them the order and any gap."], "caution": "Some of these results are doubtful; see the notes after them.", "values": {"formation_energy_eV_per_atom": -0.092, "energy_above_hull_meV_per_atom": 55, "cohesive_energy_eV_per_atom": 2.44, "band_gap_eV": 0.0, "states_at_fermi_level_per_eV_per_atom": 0.26, "unenhanced_sommerfeld_coefficient_mJ_per_K2_per_mol_of_atoms": 0.62, "density_g_per_cm3": 8.56, "volume_Å3_per_atom": 13.25, "magnetic_order": "ferromagnetic", "kind_of_order_is_decided_in_this_method": false, "net_moment_μB_per_formula_unit": 0.49, "dimensions_of_bonding": 3, "is_polar": false, "nearest_neighbours_Å": {"Cu–Zn": 2.56, "Zn–Zn": 2.61, "Ru–Zn": 2.64}, "neighbours": {"Ru": "12 Zn at 2.64 to 2.72 Å [cuboctahedron]", "Cu": "10 Zn at 2.56 to 2.76 Å and 2 Cu at 2.67 Å [cuboctahedron]", "Zn1": "3 Cu (2 at 2.59 and 1 at 2.62 Å), 8 Zn at 2.64 to 2.88 Å and 1 Ru at 2.70 Å [cuboctahedron]", "Zn2": "8 Zn at 2.61 to 2.71 Å, 3 Cu (1 at 2.65 and 2 at 2.66 Å) and 1 Ru at 2.72 Å [cuboctahedron]", "Zn3": "3 Cu (2 at 2.56 and 1 at 2.68 Å), 2 Ru at 2.64 Å and 7 Zn at 2.64 to 2.75 Å [cuboctahedron]", "Zn4": "9 Zn at 2.61 to 2.75 Å, 2 Ru at 2.66 Å and 1 Cu at 2.76 Å [cuboctahedron]"}, "shortest_distances_of_other_pairs_Å": {"Ru–Ru": 3.64, "Ru–Cu": 3.71}, "lowest_mixture_of_other_formulas": [{"formula": "Cu5Zn8", "space_group": "I-43m", "share_of_atoms": 0.473, "formation_energy_eV_per_atom": -0.126, "structure_is_from": "the Materials Project"}, {"formula": "RuZn6", "space_group": "Fm-3m", "share_of_atoms": 0.382, "formation_energy_eV_per_atom": -0.162, "structure_is_from": "OQMD"}, {"formula": "RuZn3", "space_group": "I4/mmm", "share_of_atoms": 0.145, "formation_energy_eV_per_atom": -0.175, "structure_is_from": "the Materials Project"}], "energy_above_that_mixture_meV_per_atom": 55, "lower_form_from_a_second_start": {"space_group": "Immm", "cell": {"a": 4.024, "b": 6.592, "c": 11.279}, "sites": [["Ru", "2a", 0, 0, 0], ["Cu", "4i", 0, 0, 0.2916], ["Zn", "4h", 0, 0.2004, 0.5], ["Zn", "4j", 0.5, 0, 0.153], ["Zn", "8l", 0, 0.2959, 0.1459]]}}, "structure": {"cell": {"a": 13.799, "b": 3.638, "c": 6.088, "beta": 107.54}, "sites": [["Ru", "2a", 0, 0, 0], ["Cu", "4i", 0.2697, 0, 0.3592], ["Zn", "4i", 0.0972, 0, 0.4572], ["Zn", "4i", 0.1813, 0, 0.9079], ["Zn", "4i", 0.3612, 0, 0.8149], ["Zn", "4i", 0.4547, 0, 0.2716]], "relaxed_in": "r²SCAN", "before_relaxation": {"source": "a calculated one from the Alexandria database", "space_group": "C2/m", "cell": {"a": 13.814, "b": 3.785, "c": 6.161, "beta": 108.61}, "sites": [["Ru", "2a", 0, 0, 0], ["Cu", "4i", 0.2696, 0, 0.3575], ["Zn", "4i", 0.0974, 0, 0.4564], ["Zn", "4i", 0.1805, 0, 0.9107], ["Zn", "4i", 0.3619, 0, 0.8146], ["Zn", "4i", 0.455, 0, 0.2686]]}}, "notes_on_the_results": {"notes": ["A second start reached a lower form with another magnetic state, so the kind of order isn't decided.", "Started from a learned potential's guess instead, DFT relaxes the crystal into another form, with space group Immm and 13.60 Å³ per atom, which is 5 meV per atom lower. That form has no moments.", "Neighbours in that form: Ru has 12 Zn (4 at 2.55, 4 at 2.65 and 4 at 2.82 Å) [cuboctahedron]. Cu has 10 Zn (4 at 2.52, 4 at 2.55 and 2 at 2.70 Å). Zn1 has 7 Zn (4 at 2.60, 2 at 2.62 and 1 at 2.64 Å), 2 Cu at 2.70 Å and 2 Ru at 2.82 Å. Zn2 has 2 Cu at 2.55 Å, 8 Zn (2 at 2.62, 2 at 2.64 and 4 at 2.80 Å) and 2 Ru at 2.65 Å [distorted cuboctahedron]. Zn3 has 3 Cu (2 at 2.52 and 1 at 2.55 Å), 1 Ru at 2.55 Å and 6 Zn at 2.60 to 2.80 Å. The shortest Ru–Cu distance is 3.29 Å and Cu–Cu 3.97 Å.", "The other values and the later notes are of the crystal, and not of that form.", "The magnetic order is undecided, since the lowest states are too close to rank with confidence. DFT often gives a metal weak moments that the real one lacks, so this one's may not be real."]}, "run_times": {"relaxation_and_ground_state": ["The learned potential PET-MAD, first guess at the structure, which DFT may not use (11 atoms): 13 s on 4 vCPUs (AMD EPYC).", "r²SCAN single point, 9 runs (11 atoms): from 10 s (240 k-points, light settings) to 13 s (72 k-points, spin-polarised) on 4 vCPUs (AMD EPYC), summing to 1.7 min.", "r²SCAN single point, 22 runs: from 8 s (11 atoms, 240 k-points, spin-polarised, light settings) to 66 s (44 atoms, 60 k-points, spin-polarised, light settings) on 16 vCPUs (AMD EPYC), summing to 7.7 min.", "r²SCAN relaxation, 11 runs: from 12 s (11 atoms, 96 k-points, spin-polarised, 5 steps) to 78 s (22 atoms, 384 k-points, spin-polarised, 4 steps) on 16 vCPUs, summing to 5.6 min.", "r²SCAN single point, 2 runs (22 atoms, 120 k-points, spin-polarised, light settings): 48 to 58 s each on 16 vCPUs (AMD EPYC).", "r²SCAN single point with band energies (11 atoms, 768 k-points, bands at 404 k-points, spin-polarised): 48 s on 16 vCPUs (AMD EPYC).", "Together these used 4.4 vCPU-hours."]}}